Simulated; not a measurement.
{"series": "A molecule breaks one of a surface atom's bonds (the proton's relay: none; the surface: Ge(111), with one H on each top Ge atom; the site: 1; the bond: to *Ge (a back bond); the atom's end groups: (OH)₃; the atom's bonds to the solid: 1; the added atom: Si)", "what_changes": "the etchant", "about": "These values are gathered from the members' own records, and the series may have further members that aren't given here. A pair of members is compared in the methods that have both. The methods disagree on it if two put it in opposite orders, each by more than any stated margin, and it's otherwise too close to tell if one is within that margin. Signs are counted likewise. A percentage is null where the mean size is within the margin. Agreement between methods doesn't show that they're right.", "quantities": [{"quantity": "the barrier from the lowest earlier minimum on the surface to the saddle, in eV"}, {"quantity": "the largest rise on the whole way from the reactants to the products, any desorption included, in eV"}, {"quantity": "the saddle's energy from the gas, in eV"}, {"quantity": "the adsorption energy, in eV", "methods_and_checks": ["Plane-wave PAW DFT on slabs in VASP 6.6.1, with no zero-point terms. A learned potential proposed the structures, r²SCAN+rVV10 converged them, and any other method is a single point on those. Where 17 saddles from the same search were set against experiments, mostly for small molecules on silicon and metals, r²SCAN+rVV10's energy from the gas was off by 0.38 eV on average (70% of their mean size), and too low in 16. Against seven measured activation energies of eliminations from silanes, halodisilanes and germanes in the gas, r²SCAN+rVV10 with zero-point terms was off by 0.18 eV on average (8%), and missed our mark on the changes between like reactions (0.28 eV off, or about 100% of their mean size). On those molecules ωB97M-V (7%) and CCSD(T) (5%) met our marks. The highest step of one atom's removal didn't predict the measured activation energies of eight whole etches of Si and SiO₂, and missed our mark. Three of those, all by halogens or their atoms, had a stage for which no path to a stable product was found, and the other five were off by 0.8 eV on average (about 80%). These checks, and any counts of repeated searches, are from calculations in our DFT code, another code. The quickest 26 of 28 steps that were searched afresh in both codes had the same sort of outcome, though in one a search found only a part of the path. Their r²SCAN+rVV10 barriers and other energies differed by a mean 0.018 eV (under 2%), and by at most 0.05 eV but for two reaction energies (0.13 and 0.28 eV), whose searches probably found different products. The other 2 weren't compared. RPBE has no dispersion term, so can put a state that dispersion binds, as it does a large adsorbed molecule, far too high. The methods' agreement is therefore also counted without it. A value “on a cluster” is a hybrid's on the slab, corrected to the named method on a cluster that is cut from it, and so isn't independent of that hybrid's."], "agreement": {"margin": 0.03, "all methods but RPBE and ωB97M-V on a cluster": {"on_each_pair's_order": {"agree": 2, "disagree": 0, "too_close_to_tell": 1}}, "all methods": {"on_each_pair's_order": {"agree": 2, "disagree": 0, "too_close_to_tell": 1}}, "HSE06-D3(BJ) against r²SCAN+rVV10": {"on_each_pair's_order": {"agree": 2, "disagree": 0, "too_close_to_tell": 1}, "mean_difference": 0.0333, "mean_absolute_difference_as_percent_of_the_mean_size": 6.9}, "rev-vdW-DF2 against r²SCAN+rVV10": {"on_each_pair's_order": {"agree": 2, "disagree": 0, "too_close_to_tell": 1}, "mean_difference": 0.04, "mean_absolute_difference_as_percent_of_the_mean_size": 8.3}, "RPBE against r²SCAN+rVV10": {"on_each_pair's_order": {"agree": 2, "disagree": 0, "too_close_to_tell": 1}, "mean_difference": 0.317, "mean_absolute_difference_as_percent_of_the_mean_size": 65.5}, "ωB97M-V on a cluster against r²SCAN+rVV10": {"on_each_pair's_order": {"agree": 2, "disagree": 0, "too_close_to_tell": 1}, "mean_difference": 0.0533, "mean_absolute_difference_as_percent_of_the_mean_size": 11.0}}}, {"quantity": "the reaction energy, in eV", "methods_and_checks": ["Plane-wave PAW DFT on slabs in VASP 6.6.1, with no zero-point terms. A learned potential proposed the structures, r²SCAN+rVV10 converged them, and any other method is a single point on those. Where 17 saddles from the same search were set against experiments, mostly for small molecules on silicon and metals, r²SCAN+rVV10's energy from the gas was off by 0.38 eV on average (70% of their mean size), and too low in 16. Against seven measured activation energies of eliminations from silanes, halodisilanes and germanes in the gas, r²SCAN+rVV10 with zero-point terms was off by 0.18 eV on average (8%), and missed our mark on the changes between like reactions (0.28 eV off, or about 100% of their mean size). On those molecules ωB97M-V (7%) and CCSD(T) (5%) met our marks. The highest step of one atom's removal didn't predict the measured activation energies of eight whole etches of Si and SiO₂, and missed our mark. Three of those, all by halogens or their atoms, had a stage for which no path to a stable product was found, and the other five were off by 0.8 eV on average (about 80%). These checks, and any counts of repeated searches, are from calculations in our DFT code, another code. The quickest 26 of 28 steps that were searched afresh in both codes had the same sort of outcome, though in one a search found only a part of the path. Their r²SCAN+rVV10 barriers and other energies differed by a mean 0.018 eV (under 2%), and by at most 0.05 eV but for two reaction energies (0.13 and 0.28 eV), whose searches probably found different products. The other 2 weren't compared. RPBE has no dispersion term, so can put a state that dispersion binds, as it does a large adsorbed molecule, far too high. The methods' agreement is therefore also counted without it. A value “on a cluster” is a hybrid's on the slab, corrected to the named method on a cluster that is cut from it, and so isn't independent of that hybrid's."], "agreement": {"margin": 0.03, "all methods but RPBE and ωB97M-V on a cluster": {"on_each_pair's_order": {"agree": 3, "disagree": 0}}, "all methods": {"on_each_pair's_order": {"agree": 2, "disagree": 0, "too_close_to_tell": 1}}, "HSE06-D3(BJ) against r²SCAN+rVV10": {"on_each_pair's_order": {"agree": 3, "disagree": 0}, "mean_difference": 0.223, "mean_absolute_difference_as_percent_of_the_mean_size": 26.9}, "rev-vdW-DF2 against r²SCAN+rVV10": {"on_each_pair's_order": {"agree": 3, "disagree": 0}, "mean_difference": 0.157, "mean_absolute_difference_as_percent_of_the_mean_size": 18.9}, "RPBE against r²SCAN+rVV10": {"on_each_pair's_order": {"agree": 2, "disagree": 0, "too_close_to_tell": 1}, "mean_difference": -0.207, "mean_absolute_difference_as_percent_of_the_mean_size": 24.9}, "ωB97M-V on a cluster against r²SCAN+rVV10": {"on_each_pair's_order": {"agree": 3, "disagree": 0}, "mean_difference": 0.06, "mean_absolute_difference_as_percent_of_the_mean_size": 7.2}}}]}